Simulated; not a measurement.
{"formula": "K2Mg3F8", "space_group": "C2/m", "property": "band gap", "method": {"name": "HSE06, without phonons or spin–orbit coupling, but for the values that name the coupling", "program": "dft"}, "notes": ["Coordinates of k are in the reciprocal axes of the conventional cell."], "values": {"band_gap_eV": 8.71, "gap_type": "indirect", "valence_top_at": "zone-boundary point k = (0.5, 0.5, −0.5)", "conduction_bottom_at": "Γ", "least_direct_gap_eV": 8.84, "least_direct_gap_at": "Γ", "band_gap_with_spin_orbit_eV": 8.71}, "structure": {"cell": {"a": 12.355, "b": 6.202, "c": 5.255, "beta": 108.95}, "sites": [["K", "4i", 0.2746, 0, 0.8317], ["Mg", "2a", 0, 0, 0], ["Mg", "4h", 0, 0.2596, 0.5], ["F", "4i", 0.0874, 0, 0.4004], ["F", "4i", 0.4013, 0, 0.5335], ["F", "8j", 0.0896, 0.2177, 0.882]], "relaxed_in": "r²SCAN", "starting_structure": "a calculated one from the Alexandria database"}, "ground_state": {"method": "r²SCAN", "program": "dft", "energy_above_hull_meV_per_atom": 73, "band_gap_eV": 7.35, "magnetic_order": "none"}, "notes_on_the_results": {"notes": ["Spin–orbit coupling doesn't change the gap in r²SCAN on this structure, and so is taken not to change HSE06's."], "on_the_method": {"known_error": "In our tests on 19 halides to which it gave over 6 eV, HSE06 was 2 eV narrower than the measured gap on average."}}, "run_times": {"this_property": ["HSE06 single point with band energies (13 atoms, 30 k-points, bands at 6 k-points): 18 s on 16 vCPUs (Intel Xeon).", "r²SCAN+SOC single point with band energies (13 atoms, 48 k-points, with a search for the band edges over many further k-points): 13 s on 16 vCPUs (Intel Xeon).", "Together these used 8.3 vCPU-minutes.", "Of these, the runs added for a study of the band edges with spin–orbit coupling (methods run: r²SCAN+SOC) used 3.5 vCPU-minutes.", "A calculation may also rest on runs that weren't added for it."]}}